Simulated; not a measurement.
{"material": "amorphous SiO₂/largely crystalline HfO₂ with an oxide layer of 50% Al and 50% Ba", "family": "dipole layers between amorphous silica and largely crystalline hafnia", "design": {"dopant": "Ba", "codopant": "Al", "share": 50}, "added_cations_1e14_per_cm2": {"Al": 3.63, "Ba": 3.63}, "method": "Learned potentials made this structure. NEP89 quenched the two films, and PET-MAD relaxed them, and then, with every mass set to 25 u, melted the middle of the stack at 5000 K, held it at 3200 K for 4.5 ps, cooled it to 1400 K in 9 ps and then to 100 K, and relaxed it. r²SCAN at 500 eV (PAW, Γ point, dipole correction) then relaxed it for up to 12 steps, towards 0.12 eV/Å. Atoms tagged 0 stayed where the potentials put them, and those tagged 2 moved as one body. The undoped stacks' and crystalline oxides' values were calculated beforehand in the DFT code, with the same PAW files. A threshold shift is the vacuum step of a blank, which is the same stack with a layer of HfO₂, less this stack's.", "check_against_measurements": "This method missed its check: for six elements, differences between mean shifts were 0.32 V off, where 0.25 was allowed and predicting no change gives 0.44. That supports a large change's direction, and not its size. The other quantities are unchecked. Measured with Al alone, in other stacks: +40 mV for each 10¹⁴/cm² (Suarez-Segovia et al., IEEE Electron Device Letters), and +0.12 V for 0.56 nm of its oxide (Zheng et al., IEEE Transactions on Electron Devices, 2022). No measured shift was compared for Ba.", "limits": "There is no silicon channel, gate metal or fixed charge, and the layer was put at the interface by hand. The potentials have no explicit long-range electrostatics. PET-MAD's energies favour large dipoles more than r²SCAN's do, so it probably exaggerates differences between layers. The slab's free faces can set its gap. The melt's height is fixed by an assumed volume for each oxide, which the added thickness mostly repeats.", "note": "This is one small glass. Its step scatters from glass to glass by 0.6 to 1.2 V, depending on the layer, so only the mean of many is a prediction. A state's shares are as the DFT code divides it among the atoms, and another division would give other shares.", "zero_of_the_shifts": "The blank only adds HfO₂ to HfO₂, which should shift nothing, yet its vacuum step lies 0.26 ± 0.05 V from that of the stack with no layer, for an unknown cause. So the zero of these shifts is unsure by about that much, and those from the blank were mostly more negative than the measured ones.", "threshold_shift_of_all_cells_V": {"mean": -0.695, "standard_error": 0.081, "cells": 128, "mean_from_the_stack_with_no_layer": -0.43}, "r2SCAN": {"vacuum_step_hafnia_less_silica_eV": -0.625, "slab_gap_eV": 4.345, "highest_filled_state_shares": {"Si": 0.0, "O": 0.95, "Hf": 0.04, "Ba": 0.0, "Al": 0.0}, "lowest_empty_state_shares": {"Si": 0.03, "O": 0.57, "Hf": 0.09, "Ba": 0.26, "Al": 0.05}, "threshold_shift_V": -0.641, "largest_force_left_eV_per_angstrom": 0.093, "dopants": {"Al": {"effective_coordination_number": 3.94, "oxygen_bond_angstrom": 1.769, "share_of_its_oxygens_on_Si": 0.42, "share_of_its_oxygens_on_Hf": 0.5}, "Ba": {"effective_coordination_number": 5.18, "oxygen_bond_angstrom": 2.744, "share_of_its_oxygens_on_Si": 0.62, "share_of_its_oxygens_on_Hf": 0.38}}, "Si_O_Si_bridges": 43, "oxygens_on_one_Si": 10, "O_O_bonds": 0}, "structure_from_the_learned_potentials": {"cell_angstrom": [10.5, 10.5, 29.0], "elements": "Si O Si O O O O O O Si O O Si O O O Si O O O Si O O O Si O O O O O Si O Si Si Si Si Si Si O O O O O Si Si O O O Si O O Si O Si Si O O Si O Si O O O O Si O O O O O Si O O O O Hf O O O O Hf O O Hf O Hf Hf O O O O O Hf O Hf O Hf O Hf Hf Hf O Hf O Hf O Hf O Hf O O Hf O O Hf O Hf O O O O O O Hf Hf Hf Hf O O O O Hf O O O O O O O O O Hf O O Ba O O Ba Al O Al Al O Al O O O O Ba Ba O O", "tags": "110101100111101110000000111110101111000111001001001010011001101110010001122221121222121211112112111212122211222112112211121112211222222211112212111111111111111111", "positions_angstrom": [[9.566, 4.22, 12.717], [9.189, 1.736, 14.097], [9.562, 9.841, 6.436], [10.279, 8.029, 12.006], [8.583, 8.67, 5.828], [9.522, 10.238, 10.854], [2.463, 2.001, 12.005], [3.155, 3.699, 7.991], [9.185, 4.072, 5.731], [3.197, 5.593, 12.919], [2.894, 0.297, 10.113], [1.327, 10.132, 12.151], [7.164, 8.056, 9.676], [2.905, 9.26, 7.723], [3.638, 8.419, 10.009], [8.034, 1.619, 9.928], [2.579, 9.414, 9.32], [1.441, 1.63, 7.426], [7.373, 2.01, 5.91], [2.531, 6.176, 7.441], [7.741, 3.559, 6.362], [5.068, 5.57, 7.72], [2.299, 7.861, 5.5], [6.284, 1.317, 8.182], [2.74, 0.425, 11.766], [1.413, 3.116, 9.808], [8.456, 7.326, 10.282], [6.8, 2.808, 13.893], [7.481, 0.655, 12.306], [8.574, 0.166, 7.452], [8.017, 0.273, 10.767], [7.752, 3.458, 8.018], [4.266, 7.068, 10.488], [6.929, 2.513, 9.089], [7.95, 2.0, 13.093], [9.37, 1.62, 15.749], [7.122, 0.737, 6.925], [2.515, 6.272, 5.823], [0.587, 4.054, 7.446], [3.845, 10.36, 12.752], [9.357, 0.001, 15.796], [3.642, 5.775, 9.78], [2.121, 0.061, 5.522], [1.067, 1.28, 5.858], [8.908, 7.162, 11.854], [4.037, 5.784, 5.346], [10.129, 0.573, 5.523], [1.079, 8.963, 9.792], [3.575, 5.255, 8.275], [0.416, 9.106, 6.947], [9.155, 4.463, 14.287], [7.108, 8.424, 6.526], [0.496, 3.603, 12.379], [5.492, 5.781, 6.16], [1.964, 9.177, 6.397], [7.022, 9.569, 10.283], [5.873, 7.192, 10.234], [1.657, 3.068, 8.163], [7.347, 8.009, 8.086], [1.768, 3.318, 11.402], [5.953, 3.3, 10.024], [6.373, 9.893, 6.367], [4.449, 4.869, 13.673], [2.732, 4.566, 11.74], [0.305, 9.323, 11.189], [0.985, 2.749, 5.148], [1.237, 5.369, 5.275], [8.499, 3.152, 12.063], [6.233, 7.219, 5.894], [6.572, 4.59, 5.834], [0.334, 4.105, 5.846], [7.689, 7.485, 12.816], [6.65, 5.125, 15.585], [2.357, 8.199, 22.031], [0.594, 3.266, 23.846], [4.106, 7.086, 22.318], [5.852, 5.679, 21.832], [0.655, 1.558, 20.124], [6.0, 4.018, 18.141], [7.61, 0.459, 23.783], [5.78, 0.248, 19.691], [4.102, 3.27, 23.844], [0.601, 0.457, 23.789], [4.1, 1.835, 22.32], [9.395, 4.009, 18.133], [0.606, 7.083, 22.324], [9.39, 5.361, 19.732], [7.598, 3.268, 23.842], [7.646, 4.261, 19.983], [9.314, 5.584, 11.914], [2.112, 4.055, 18.064], [4.848, 6.898, 15.687], [9.349, 4.418, 23.419], [9.316, 1.462, 18.281], [5.896, 5.334, 19.706], [2.345, 0.422, 21.834], [9.354, 0.155, 19.752], [7.708, 7.972, 16.353], [7.616, 2.795, 18.483], [2.348, 4.418, 23.42], [2.412, 0.255, 19.653], [5.85, 2.95, 22.024], [0.662, 8.034, 18.47], [4.099, 5.709, 23.786], [0.596, 1.832, 22.317], [4.112, 8.518, 23.846], [7.586, 8.098, 18.684], [0.652, 6.795, 20.17], [5.851, 4.419, 23.414], [7.606, 8.518, 23.844], [5.857, 8.202, 22.023], [4.087, 8.095, 18.547], [0.585, 4.234, 20.006], [9.349, 5.678, 21.839], [2.29, 5.359, 19.689], [9.381, 6.786, 18.309], [9.359, 9.671, 23.415], [9.36, 8.2, 22.031], [4.076, 1.549, 20.145], [2.329, 6.764, 18.18], [7.583, 9.579, 20.032], [0.611, 8.515, 23.852], [6.038, 6.679, 18.103], [4.121, 2.993, 18.114], [0.559, 2.763, 18.436], [7.602, 1.834, 22.313], [5.859, 9.668, 23.414], [7.551, 6.79, 20.208], [0.645, 9.558, 19.812], [5.854, 0.426, 21.832], [7.597, 5.711, 23.791], [7.606, 7.085, 22.319], [4.103, 0.459, 23.788], [2.347, 2.946, 22.034], [9.355, 0.425, 21.828], [2.342, 5.674, 21.836], [2.473, 9.286, 17.994], [5.816, 9.179, 18.234], [4.17, 6.815, 20.11], [4.048, 9.511, 19.972], [0.6, 5.707, 23.796], [2.358, 9.668, 23.42], [7.555, 1.576, 20.155], [9.348, 2.953, 22.026], [5.707, 8.917, 13.451], [9.243, 9.255, 18.164], [0.3, 2.232, 16.228], [0.914, 5.403, 15.9], [9.234, 8.896, 16.4], [2.102, 6.122, 13.908], [7.673, 3.81, 15.086], [6.457, 6.732, 16.35], [4.057, 3.84, 16.312], [4.779, 5.092, 15.363], [4.051, 6.813, 12.081], [5.796, 1.552, 18.154], [8.092, 2.561, 16.28], [0.333, 8.181, 16.369], [6.33, 4.8, 11.804], [1.804, 10.492, 15.665], [4.077, 4.299, 19.72], [2.417, 1.511, 18.037]]}, "structure_after_r2SCAN": {"cell_angstrom": [10.5, 10.5, 29.0], "elements": "Si O Si O O O O O O Si O O Si O O O Si O O O Si O O O Si O O O O O Si O Si Si Si Si Si Si O O O O O Si Si O O O Si O O Si O Si Si O O Si O Si O O O O Si O O O O O Si O O O O Hf O O O O Hf O O Hf O Hf Hf O O O O O Hf O Hf O Hf O Hf Hf Hf O Hf O Hf O Hf O Hf O O Hf O O Hf O Hf O O O O O O Hf Hf Hf Hf O O O O Hf O O O O O O O O O Hf O O Ba O O Ba Al O Al Al O Al O O O O Ba Ba O O", "tags": "110101100111101110000000111110101111000111001001001010011001101110010001122221121222121211112112111212122211222112112211121112211222222211112212111111111111111111", "positions_angstrom": [[9.834, 4.144, 12.665], [9.56, 1.574, 13.988], [9.562, 9.841, 6.436], [10.352, 8.023, 12.005], [8.583, 8.67, 5.828], [9.696, 10.158, 10.603], [2.69, 1.926, 11.975], [3.155, 3.699, 7.991], [9.185, 4.072, 5.731], [3.439, 5.481, 12.888], [3.044, 0.192, 10.147], [1.383, 10.138, 12.118], [7.287, 7.954, 9.679], [2.905, 9.26, 7.723], [3.944, 8.389, 9.912], [8.076, 1.551, 9.883], [2.755, 9.318, 9.34], [1.441, 1.63, 7.426], [7.373, 2.01, 5.91], [2.531, 6.176, 7.441], [7.741, 3.559, 6.362], [5.068, 5.57, 7.72], [2.299, 7.861, 5.5], [6.284, 1.317, 8.182], [2.854, 0.334, 11.791], [1.496, 3.07, 9.815], [8.621, 7.239, 10.216], [7.142, 2.641, 13.86], [7.787, 0.531, 12.261], [8.574, 0.166, 7.452], [8.18, 0.185, 10.685], [7.752, 3.458, 8.018], [4.431, 6.992, 10.46], [6.964, 2.484, 9.094], [8.294, 1.869, 13.032], [9.784, 1.413, 15.632], [7.122, 0.737, 6.925], [2.515, 6.272, 5.823], [0.587, 4.054, 7.446], [3.882, 10.21, 12.836], [9.766, -0.206, 15.672], [3.641, 5.788, 9.767], [2.121, 0.061, 5.522], [1.067, 1.28, 5.858], [9.066, 7.054, 11.792], [4.037, 5.784, 5.346], [10.129, 0.573, 5.523], [1.303, 8.776, 9.852], [3.575, 5.255, 8.275], [0.416, 9.106, 6.947], [9.439, 4.338, 14.236], [7.108, 8.424, 6.526], [0.786, 3.574, 12.388], [5.492, 5.781, 6.16], [1.964, 9.177, 6.397], [7.154, 9.46, 10.312], [6.047, 7.025, 10.23], [1.657, 3.068, 8.163], [7.347, 8.009, 8.086], [2.007, 3.247, 11.376], [6.022, 3.284, 10.047], [6.373, 9.893, 6.367], [4.715, 4.804, 13.641], [3.04, 4.439, 11.699], [0.43, 9.265, 11.145], [0.985, 2.749, 5.148], [1.237, 5.369, 5.275], [8.805, 3.042, 11.999], [6.233, 7.219, 5.894], [6.572, 4.59, 5.834], [0.334, 4.105, 5.846], [7.811, 7.288, 12.733], [6.991, 4.956, 15.481], [2.824, 7.894, 21.907], [1.061, 2.96, 23.722], [4.573, 6.78, 22.193], [6.319, 5.373, 21.708], [1.118, 1.271, 20.004], [6.47, 3.75, 18.026], [8.077, 0.153, 23.659], [6.243, -0.04, 19.562], [4.569, 2.964, 23.72], [1.068, 0.151, 23.664], [4.567, 1.529, 22.195], [9.863, 3.76, 18.007], [1.073, 6.777, 22.2], [9.853, 5.093, 19.605], [8.065, 2.963, 23.718], [8.116, 3.974, 19.871], [9.559, 5.506, 11.859], [2.562, 3.798, 17.947], [5.22, 6.751, 15.654], [9.815, 4.113, 23.295], [9.784, 1.203, 18.158], [6.363, 5.057, 19.584], [2.811, 0.116, 21.71], [9.809, -0.114, 19.629], [8.157, 7.743, 16.245], [8.076, 2.527, 18.385], [2.815, 4.112, 23.295], [2.875, -0.026, 19.53], [6.317, 2.644, 21.9], [1.132, 7.778, 18.342], [4.566, 5.404, 23.661], [1.063, 1.526, 22.193], [4.579, 8.212, 23.722], [8.054, 7.828, 18.571], [1.11, 6.514, 20.038], [6.318, 4.114, 23.289], [8.073, 8.213, 23.72], [6.324, 7.896, 21.898], [4.544, 7.818, 18.421], [1.043, 3.949, 19.895], [9.816, 5.373, 21.714], [2.748, 5.087, 19.563], [9.856, 6.522, 18.172], [9.826, 9.365, 23.291], [9.826, 7.894, 21.906], [4.536, 1.26, 20.014], [2.786, 6.501, 18.054], [8.044, 9.287, 19.921], [1.078, 8.209, 23.727], [6.497, 6.42, 17.988], [4.579, 2.73, 18.003], [1.027, 2.497, 18.335], [8.068, 1.529, 22.189], [6.326, 9.362, 23.29], [8.026, 6.498, 20.076], [1.101, 9.28, 19.684], [6.32, 0.12, 21.708], [8.064, 5.405, 23.667], [8.073, 6.78, 22.194], [4.57, 0.153, 23.663], [2.814, 2.641, 21.91], [9.822, 0.119, 21.703], [2.809, 5.368, 21.712], [2.934, 9.027, 17.875], [6.276, 8.915, 18.102], [4.636, 6.526, 19.978], [4.512, 9.223, 19.85], [1.067, 5.402, 23.672], [2.824, 9.362, 23.295], [8.019, 1.28, 20.027], [9.815, 2.647, 21.902], [5.867, 8.755, 13.389], [9.692, 9.009, 18.041], [0.719, 2.016, 16.091], [1.176, 5.158, 15.853], [9.672, 8.684, 16.284], [2.317, 5.981, 13.854], [8.009, 3.619, 15.061], [6.866, 6.56, 16.238], [4.511, 3.608, 16.221], [5.132, 4.935, 15.321], [4.226, 6.752, 12.055], [6.254, 1.281, 18.031], [8.506, 2.34, 16.19], [0.772, 7.976, 16.249], [6.583, 4.698, 11.859], [2.204, 10.268, 15.557], [4.537, 4.021, 19.594], [2.857, 1.251, 17.916]]}, "run_times": ["melt and quench of 2 cells with the learned potential PET-MAD, 64 runs (162 atoms): 2,515 to 5,271 s each on 4 vCPUs (AMD EPYC, Intel Xeon).", "r²SCAN relaxation, 128 runs (162 atoms): 84 to 915 s each on 16 vCPUs (AMD EPYC, Intel Xeon).", "HSE06 single point, 4 runs (162 atoms): 379 to 1,149 s each on 16 vCPUs (AMD EPYC, Intel Xeon)."]}